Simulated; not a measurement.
{"formula": "Zr4Co2In4Ga", "space_group": "P2/m", "property": "altermagnetism and spin splitting", "method": {"name": "r²SCAN", "program": "dft", "known_error": "Its classing of a given order agreed with a second analysis for all 137 antiferromagnets in our tests, so it is as sure as the calculated order and structure."}, "notes": ["In the calculated order, spins are opposed in all of the Co–Co pairs at 2.61 Å and in none at 3.26 Å. The real crystal's pattern can be another.", "The remaining notes are on the crystal's structure and ground state.", "r²SCAN puts the magnetic metals Cr, Fe and Co too low in energy beside many of their compounds, so one that has been made can seem unstable, most of all where that element is among its competing phases.", "r²SCAN can give a metal moments that are too large, or that the real one lacks, and can choose the wrong order."], "structure": {"cell": {"a": 7.35, "b": 3.259, "c": 9.083, "beta": 95.95}, "sites": [["Zr", "2m", 0.2936, 0, 0.5591], ["Zr", "2m", 0.3077, 0, 0.1472], ["Co", "2n", 0.4239, 0.5, 0.3635], ["In", "2n", 0.0382, 0.5, 0.3234], ["In", "2n", 0.3374, 0.5, 0.8565], ["Ga", "1b", 0, 0.5, 0]], "relaxed_in": "r²SCAN", "starting_structure": "a calculated one, made by putting other elements into a structure from the Materials Project or the Crystallography Open Database and relaxing it with the learned potential PET-OMat"}, "values": {"is_altermagnet": false, "largest_spin_moment_within_a_sphere_μB": 1.07}, "ground_state": {"method": "r²SCAN", "program": "dft", "energy_above_hull_meV_per_atom": 33, "magnetic_order": "antiferromagnetic"}, "notes_on_the_results": {"notes": ["It isn't an altermagnet, since a translation takes one spin's atoms to the other's, which makes the two spins' bands the same at every k-point. None of the orders that were searched is one."]}}